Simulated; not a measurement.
{"subject": "Diffusion of one Mn adatom on Au(111) under 3% of biaxial tension", "series": ["Adatoms on Au(111) under 3% of biaxial tension, in which the adatom changes", "Mn adatoms on Au(111), under strain, in which the biaxial strain changes"], "substrate": "The cell has Au₆₄ and one adatom, in 11.95 × 11.95 Å at 60°, and is 22.6 Å high. It was cut from the fcc crystal (a = 4.101 Å in r²SCAN+rVV10), with close-packed rows along x, and its lowest 32 atoms are held. The clean slab was relaxed in each semilocal method, also from one random shake, which found nothing lower by over 0.02 eV. No other reconstruction was tried, whatever the real face does.", "method": {"r²SCAN+rVV10": "Plane-wave PAW in the DFT code, with a cutoff of 510 eV (the middle of a smooth one), 3 × 3 k-points centred on Γ, Gaussian smearing of 0.15 eV extrapolated to zero, and a dipole correction. Spin is collinear, with a free moment. Each site and saddle is converged to 0.03 eV/Å on DFT's own forces, and each saddle's DFT curvature along its path is negative or nearly zero, unless a doubt says otherwise. Forces had an SCF tolerance of 1e-6 eV an atom, which is looser than the default. Each energy had the default, and the program's search for lower electronic states.", "PBEsol": "Converged in the same way at its own lattice constant (-0.4%), with a cutoff of 420 eV. Its points began at r²SCAN+rVV10's, and it had no search of its own for other sites or paths.", "RPBE": "Converged in the same way at its own lattice constant (+2.4%), with a cutoff of 420 eV. Its points began at r²SCAN+rVV10's, and it had no search of its own for other sites or paths.", "search": "The learned potential PET-OMat-S v1.0.0, corrected to this case's 23 r²SCAN+rVV10 points, proposed the structures. From 6 unlike places it found 2 sites and traced 1 path between sites, and 4 exchanges with one surface atom, of which DFT followed the lowest if it came within about 0.6 eV of the hops. Every energy here is DFT's, but which sites a saddle joins, and the stability of each point in other directions, rest on that corrected potential.", "left_out": "The energies have no zero-point or thermal part, and no spin–orbit coupling. The cell is neutral, and the surface has no defects but those named."}, "known_errors": ["No measurement on a strained, capped, alloyed or partly covered metal was compared. Against 87 measured barriers on flat faces, mostly of metals, r²SCAN+rVV10's median error is 26% (0.08 eV), more often too high than too low, which misses our mark of 20%. Between cases that share an adatom or a substrate and differ by over 0.1 eV, it has the right order in 169 of 186 pairs, with a mean error of 47% of the mean difference. The measurements have errors too, and those of different laboratories sometimes differ severalfold. On the 67 that all three have, the median errors are 25% in r²SCAN+rVV10, 26% in PBEsol and 19% in RPBE.", "Against 26 measured adsorption energies of metal atoms, nearly all on metals, r²SCAN+rVV10's median error is 26% (0.53 eV; always guessing the measured median gives 15%), and it binds too strongly in 21. That misses our mark of 10%.", "A harder search from other starts, begun on another potential, was made for 24 random cases of this sort. It changed none of 31 barriers by over 0.03 eV, and 2 more had a value in only one of the searches. Rearranged structures are only met by chance, and it met one over 0.1 eV below the usual search's lowest in 1 of those cases. In one its lowest site was 1.6 eV (20%) higher.", "In 15 random cases on flat metals, two more layers with a finer k-mesh and more vacuum changed barriers by a mean of 0.01 eV (2% of their mean size) and at most 0.03 eV, and adsorption energies by a mean of 0.04 eV (1% or less of their mean size) and at most 0.14 eV. In 1 case the larger cell gave no barrier. In one more the two cells' lowest sites were unlike structures, 2.8 eV apart.", "In 11 random cases on flat metals, a wider cell changed barriers by a mean of 0.01 eV (3% of their mean size) and at most 0.07 eV, and adsorption energies by a mean of 0.04 eV (1% of their mean size) and at most 0.11 eV. In one more the two cells' lowest sites were unlike structures, 1.1 eV apart."], "meanings": "An adsorption energy is from the clean slab and the free atom, and is negative where the atom binds. A barrier for hopping is the highest saddle on the lowest route that was found from the adatom's lowest site to a copy of it, less that site's energy. A structure counts as rearranged, and not as a site, if an atom of the slab has left its place, or if the adatom lies over 2 Å below where it would touch the slab from above (by covalent radii). In an exchange the adatom takes a surface atom's place, and that atom becomes the adatom. Its barrier also counts from the lowest site.", "energies_eV": {"barrier for hopping, in the easiest direction": {"r²SCAN+rVV10": 0.082, "PBEsol": 0.08, "RPBE": 0.066}, "barrier for exchange with a surface atom": {"r²SCAN+rVV10": 0.307, "PBEsol": 0.394, "RPBE": 0.043}, "adsorption energy": {"r²SCAN+rVV10": -3.013, "PBEsol": -3.176, "RPBE": -2.36}}, "agreement_between_methods": ["The barrier for hopping spans 0.016 eV among these 3 methods, or 21% of their mean size.", "The adsorption energy spans 0.816 eV among these 3 methods, or 29% of their mean size.", "Of the easiest hop and exchange, the easiest hop is lower in r²SCAN+rVV10 and PBEsol, while exchange is lower in RPBE.", "They agree on the sign of each energy that more than one of them gives."], "rates_per_second": {"about": "At 25, 100, 250 and 400 °C, for crossing one copy of that saddle from the site that its barrier counts from, by transition-state theory with no tunnelling or recrossing. Every method takes r²SCAN+rVV10's prefactors, which treat the adatom alone, on a held slab, as a quantum harmonic oscillator. The prefactors haven't been checked against measurements, and an error of 0.1 eV in a barrier changes a rate 49-fold at 25 °C and 5.6-fold at 400 °C.", "hopping, in the easiest direction": {"prefactor": "3.1e12, 3.1e12, 3.1e12, 3.1e12 (from vibrations of 4.1, 4.1 and 4.9 THz at the site, and 5.2 and 5.4 THz across the saddle)", "note": "The barrier is under 3 kT from 25 °C in RPBE, and from 100 °C in r²SCAN+rVV10 and PBEsol. The motion is then no longer by separate hops, and the rate is only a scale.", "r²SCAN+rVV10": "1.3e11, 2.4e11, 5.0e11, 7.5e11", "PBEsol": "1.4e11, 2.6e11, 5.2e11, 7.7e11", "RPBE": "2.4e11, 3.9e11, 7.1e11, 9.8e11", "fastest_over_slowest": "1.9, 1.6, 1.4, 1.3"}, "exchange with a surface atom": {"prefactor": "3.1e12, 3.1e12, 3.1e12, 3.1e12 (assumed to be that for hopping in the easiest direction, so these rates may be tenfold off or more)", "note": "The barrier is under 3 kT from 25 °C in RPBE. The motion is then no longer by separate hops, and the rate is only a scale.", "r²SCAN+rVV10": "2.0e7, 2.2e8, 3.4e9, 1.5e10", "PBEsol": "6.7e5, 1.5e7, 4.9e8, 3.4e9", "RPBE": "5.8e11, 8.1e11, 1.2e12, 1.5e12", "fastest_over_slowest": "8.6e5, 5.5e4, 2.4e3, 4.2e2"}}, "routes_in_r²SCAN+rVV10": {"barrier for hopping, in the easiest direction": "Routes of this height span the whole plane. On the corrected potential one of them has 2 moves, of 1.7 and 1.7 Å, and advances by (-1.5, 2.6) Å.", "barrier for exchange with a surface atom": "On the corrected potential the Au atom that is pushed out ends 3.4 Å from where the adatom was."}, "sites_and_saddles_in_r²SCAN+rVV10": {"lowest site": {"place": "an hcp hollow (above an atom of the second layer)", "nearest_neighbours_A": "3 Au at 2.55", "height_over_the_clean_slab's_outermost_atom_A": 1.62, "most_displaced_atom_of_the_slab": "Au, by 0.31 Å", "adatom's_Bader_charge_e": 0.88, "adatom's_Hirshfeld_moment_muB": 4.72, "cell's_moment_muB": 4.7, "change_in_the_work_function_eV": -0.46, "atoms_around_the_adatom_A": "Mn 0.00 0.00 0.00; Au 0.00 -2.03 -1.56; Au -1.75 1.01 -1.56; Au 1.75 1.01 -1.56; Au 2.95 -1.70 -1.60; Au 0.00 3.41 -1.60; Au -2.95 -1.70 -1.60; Au 0.00 0.00 -3.77"}, "saddle of the hop": {"energy_over_the_lowest_site_eV": 0.082, "place": "a bridge", "nearest_neighbours_A": "2 Au at 2.51, 1 Au at 2.81, 1 Au at 2.92", "height_over_the_clean_slab's_outermost_atom_A": 1.73, "most_displaced_atom_of_the_slab": "Au, by 0.36 Å", "adatom's_Bader_charge_e": 0.88, "adatom's_Hirshfeld_moment_muB": 4.77, "cell's_moment_muB": 4.75, "change_in_the_work_function_eV": -0.53, "adatom's_rough_share_of_the_motion_along_the_path": 0.79, "atoms_around_the_adatom_A": "Mn 0.00 0.00 0.00; Au -0.99 -1.56 -1.70; Au 0.86 1.63 -1.70; Au 2.00 -1.16 -1.60; Au -2.11 1.22 -1.60; Au -0.77 0.45 -3.97"}, "saddle of the exchange": {"energy_over_the_lowest_site_eV": 0.307, "nearest_neighbours_A": "1 Au at 2.46, 2 Au at 2.54", "height_over_the_clean_slab's_outermost_atom_A": 1.24, "most_displaced_atom_of_the_slab": "Au, by 1.30 Å, with its neighbours 1 Mn at 2.46, 2 Au at 2.63, 2 Au at 2.83 Å", "adatom's_Bader_charge_e": 1.0, "adatom's_Hirshfeld_moment_muB": 4.57, "cell's_moment_muB": 4.74, "change_in_the_work_function_eV": -0.2, "adatom's_rough_share_of_the_motion_along_the_path": 0.19, "atoms_around_the_adatom_A": "Mn 0.00 0.00 0.00; Au 0.00 -2.44 -0.34; Au -1.76 1.36 -1.21; Au 1.77 1.36 -1.21; Au -2.49 -1.31 -1.06; Au 2.50 -1.32 -1.06; Au 0.00 0.23 -3.37; Au 0.00 3.64 -1.23"}, "end of the exchange": {"nearest_neighbours_A": "1 Au at 2.55, 1 Au at 2.71, 2 Au at 2.82, 2 Au at 2.83, 2 Au at 2.97", "height_over_the_clean_slab's_outermost_atom_A": -0.02, "most_displaced_atom_of_the_slab": "Au, by 2.41 Å, with its neighbours 1 Mn at 2.55, 2 Au at 2.68 Å", "place": "in the place of the atom that it pushed out", "adatom's_Bader_charge_e": 1.1, "adatom's_Hirshfeld_moment_muB": 4.41, "cell's_moment_muB": 4.64, "change_in_the_work_function_eV": -0.14, "atoms_around_the_adatom_A": "Mn 0.00 0.00 0.00; Au 0.00 -1.79 1.82; Au 0.00 1.52 -2.25; Au -1.49 2.40 0.04; Au 1.49 2.40 0.04; Au -1.45 -1.05 -2.19; Au 1.45 -1.05 -2.19; Au 2.97 -0.14 0.03; Au -2.97 -0.14 0.03; Au 1.72 -2.86 0.07; Au -1.72 -2.87 0.07; Au -2.98 1.54 -2.26; Au 2.98 1.54 -2.26"}, "other site 1": {"energy_over_the_lowest_site_eV": 0.007, "place": "an fcc hollow (above no atom of the second layer)", "nearest_neighbours_A": "2 Au at 2.55, 1 Au at 2.56", "height_over_the_clean_slab's_outermost_atom_A": 1.67, "most_displaced_atom_of_the_slab": "Au, by 0.29 Å", "adatom's_Bader_charge_e": 0.88, "adatom's_Hirshfeld_moment_muB": 4.7, "cell's_moment_muB": 4.66, "change_in_the_work_function_eV": -0.49, "atoms_around_the_adatom_A": "Mn 0.00 0.00 0.00; Au 0.00 2.00 -1.58; Au 1.73 -1.01 -1.58; Au -1.73 -1.01 -1.59; Au 2.94 1.70 -1.65; Au -2.94 1.70 -1.65; Au 0.00 -3.40 -1.65"}}, "clean_surface": {"work_function_eV": {"r²SCAN+rVV10": 5.1, "PBEsol": 5.15, "RPBE": 4.85}, "top_layer's_d_band_centre_from_the_Fermi_level_eV": {"r²SCAN+rVV10": {"Au": -3.59}}}, "free_atom": {"moment_muB": {"r²SCAN+rVV10": 5.0, "PBEsol": 5.0, "RPBE": 5.0}}, "run_times": ["r²SCAN+rVV10 relaxation of a bulk metal in the DFT code (1 atoms): 8 s on 8 vCPUs (AMD EPYC).", "r²SCAN+rVV10 relaxation of a clean slab (64 atoms): 360 s on 16 vCPUs (AMD EPYC).", "search for sites and paths on the learned potential PET-OMat-S v1.0.0 (65 atoms): 158 s on 8 vCPUs (AMD EPYC).", "r²SCAN+rVV10 single points that steer the search in the DFT code, 8 runs (65 atoms): 15 to 24 s each on one H100.", "search for sites and paths on the learned potential PET-OMat-S v1.0.0, corrected to the DFT points so far, 3 runs (65 atoms): 95 to 137 s each on 8 vCPUs (AMD EPYC, Intel Xeon).", "r²SCAN+rVV10 points that settle a minimum, and its search for lower states, in the DFT code, 3 runs (65 atoms): 30 to 39 s each on one H100.", "r²SCAN+rVV10 points that settle a saddle, and its search for lower states, in the DFT code, 2 runs (65 atoms): 37 to 64 s each on one H100.", "r²SCAN+rVV10 single point of a clean slab, with the search for lower states, in the DFT code (64 atoms): 27 s on one H100.", "r²SCAN+rVV10 states of a free atom in the DFT code (1 atoms): 39 s on 8 vCPUs (AMD EPYC).", "r²SCAN+rVV10 single points for the adatom's vibrations in the DFT code, 2 runs (65 atoms): 38 to 39 s each on one H100.", "PBEsol relaxation of a bulk metal in the DFT code (1 atoms): 7 s on 8 vCPUs (AMD EPYC).", "PBEsol relaxation of a clean slab, 2 runs (64 atoms): 19 to 255 s each on 16 vCPUs (AMD EPYC).", "PBEsol single point of a clean slab, with the search for lower states, in the DFT code (64 atoms): 622 s on 16 vCPUs (Intel Xeon).", "PBEsol states of a free atom in the DFT code (1 atoms): 10 s on 8 vCPUs (AMD EPYC).", "PBEsol points that settle a minimum, and its search for lower states, in the DFT code, 2 runs (65 atoms): 24 to 28 s each on one H100.", "PBEsol points that settle a saddle, and its search for lower states, in the DFT code, 2 runs (65 atoms): 44 to 46 s each on one H100.", "RPBE relaxation of a bulk metal in the DFT code (1 atoms): 7 s on 8 vCPUs (AMD EPYC).", "RPBE relaxation of a clean slab, 2 runs (64 atoms): 25 to 444 s each on 16 vCPUs (AMD EPYC, Intel Xeon).", "RPBE single point of a clean slab, with the search for lower states, in the DFT code (64 atoms): 649 s on 16 vCPUs (Intel Xeon).", "RPBE states of a free atom in the DFT code (1 atoms): 13 s on 8 vCPUs (AMD EPYC).", "RPBE points that settle a minimum, and its search for lower states, in the DFT code, 2 runs (65 atoms): 26 to 33 s each on one H100.", "RPBE points that settle a saddle, and its search for lower states, in the DFT code, 2 runs (65 atoms): 42 to 82 s each on one H100."]}